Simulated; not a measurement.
{"series": "Crystals of M(C12H26N2O2)(OiPr)2 (C12H26N2O2 is CN(CCN(C)CC(C)(C)[O-])CC(C)(C)[O-]; OiPr is CC(C)[O-])", "what_changes": "the metal M, or the crystal's form", "about": "These values are gathered from the members' own records, and the series may have further members that aren't given here. A pair of members is compared in the methods that have both. The methods disagree on it if two put it in opposite orders, each by more than any stated margin, and it's otherwise too close to tell if one is within that margin. Signs are counted likewise. A percentage is null where the mean size is within the margin. Agreement between methods doesn't show that they're right.", "quantities": [{"quantity": "the static energy of sublimation, in kJ/mol", "methods_and_checks": ["Plane-wave PAW DFT in VASP 6.6.1, at 520 eV, without spin–orbit coupling. rev-vdW-DF2 relaxed the crystal, with its cell and in its starting symmetry unless a mode at Γ proved clearly unstable, and the free molecule. r²SCAN-D4, r²SCAN+rVV10 and, in all but the dearest crystals, PBE0-D4 are single points on those structures. The compound is taken to stay this crystal and to evaporate whole: melting, other crystal forms, the loss of a ligand and decomposition weren't calculated, so a value doesn't show that it can be sublimed. In a check against measurements, rev-vdW-DF2 met our marks for enthalpies and temperatures, but missed our mark for changes between like compounds. They're mostly halides, carbonyls, cyclopentadienyls and β-diketonates, with no amide or alkoxide. Some vibrations, single points and gases' shapes were redone after its first scores. On 69 measured crystals the enthalpy's mean error was 13% in rev-vdW-DF2, 13% in r²SCAN-D4, 19% in r²SCAN+rVV10 and 11% in PBE0-D4, with biases of +8%, +3%, +17% and +3%. Part of that is the measurements', as two of one compound differ by 13% on average, in the 39 that have several. In rev-vdW-DF2 the change between 92 like pairs was off by 14 kJ/mol (81% of its mean size), with the right sign in 40 of the 53 changes of 10 kJ/mol or more. On 29, the kelvins at which a measured pressure is reached were off by 8%, 12%, 8% and 12%, in that order of methods, and the pressures by a mean 1.0, 1.6, 1.0 and 1.7 powers of ten. For the 16 metal-organics, hypothetical packings included, log10 of the calculated pressure over the measured one averaged +1.2, +1.9, +0.1 and +2.4, and 9 M(acac)3's entropies of sublimation were 12 to 20% too high, which r²SCAN+rVV10's high enthalpies offset. Hypothetical packings were off by 24% in 25 enthalpies and 15% in 6 temperatures, in rev-vdW-DF2. The worst temperature, ZrBr4's, was off by -44%."], "members": [{"member": "Ti(C12H26N2O2)(OiPr)2 in P-1, COD 7020358", "rev-vdW-DF2": 123.0, "r²SCAN-D4": 108.9, "r²SCAN+rVV10": 129.0, "PBE0-D4": 102.0}, {"member": "Zr(C12H26N2O2)(OiPr)2 in P-1, hypothetical, packed as its analogue in COD 7020358", "rev-vdW-DF2": 121.4, "r²SCAN-D4": 107.0, "r²SCAN+rVV10": 127.1, "PBE0-D4": 99.1}, {"member": "Hf(C12H26N2O2)(OiPr)2 in P-1, hypothetical, packed as its analogue in COD 7020358", "rev-vdW-DF2": 123.9, "r²SCAN-D4": 108.7, "r²SCAN+rVV10": 130.0, "PBE0-D4": 101.7}], "agreement": {"margin": 2.0, "all methods": {"on_each_member's_sign": {"agree": 3, "disagree": 0}, "on_each_pair's_order": {"agree": 0, "disagree": 0, "too_close_to_tell": 3}}, "r²SCAN-D4 against rev-vdW-DF2": {"on_each_member's_sign": {"agree": 3, "disagree": 0}, "on_each_pair's_order": {"agree": 0, "disagree": 0, "too_close_to_tell": 3}, "mean_difference": -14.6, "mean_absolute_difference_as_percent_of_the_mean_size": 11.9, "mean_absolute_difference_in_changes_between_members_as_percent_of_their_mean_size": null}, "r²SCAN+rVV10 against rev-vdW-DF2": {"on_each_member's_sign": {"agree": 3, "disagree": 0}, "on_each_pair's_order": {"agree": 1, "disagree": 0, "too_close_to_tell": 2}, "mean_difference": 5.93, "mean_absolute_difference_as_percent_of_the_mean_size": 4.8, "mean_absolute_difference_in_changes_between_members_as_percent_of_their_mean_size": null}, "PBE0-D4 against rev-vdW-DF2": {"on_each_member's_sign": {"agree": 3, "disagree": 0}, "on_each_pair's_order": {"agree": 1, "disagree": 0, "too_close_to_tell": 2}, "mean_difference": -21.8, "mean_absolute_difference_as_percent_of_the_mean_size": 17.8, "mean_absolute_difference_in_changes_between_members_as_percent_of_their_mean_size": null}}}]}